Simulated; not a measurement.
{"formula": "La8RhPt5", "space_group": "I-4", "property": "relaxed structure and formation energy", "method": {"name": "r²SCAN", "program": "our DFT code", "known_error": "On alloys and other crystals with few anions or none in our tests, it missed measured formation enthalpies by 0.05 eV per atom and volumes by 1.5% on average. Its competing phases and elements may have used any of our builds. Put on one zero, their energies agreed within 0.13 meV per atom in nine of ten, but about one magnetic run in fifty ended in another state."}, "notes": ["A learned potential took the relaxation's first steps, and DFT finished it. No distortion of lower symmetry was looked for, except any that an order of spins or orbitals brings, so the crystal may be unstable against one.", "The values with spin–orbit coupling rest on a further run, with no atom moved. All the others leave it out. In our tests on six compounds, our DFT code and VASP differed by 0.01 eV per atom on average in the coupling's effect on the formation energy.", "The hull is built from a list of measured and predicted phases of these elements, in the same method. Most of those were relaxed by a learned potential and then loosely by DFT, which in a few left the potential's cell as it was.", "In our tests the cohesive energies of 22 transition metals missed by 0.4 eV per atom on average, and a compound carries its elements' errors in proportion.", "The states at the Fermi level are averaged over about 0.1 eV.", "A label such as La1 counts that element's sites, in the structure's order.", "The formation energy is relative to double hcp La, fcc Rh and fcc Pt.", "Our list of phases has no other structure of this formula, so none was compared."], "structure": {"cell": {"a": 9.096, "c": 9.193}, "sites": [["La", "8g", 0.055, 0.3011, 0.9343], ["La", "8g", 0.0582, 0.1914, 0.3177], ["Rh", "2a", 0, 0, 0], ["Pt", "2c", 0, 0.5, 0.25], ["Pt", "8g", 0.1216, 0.2492, 0.6254]], "relaxed_in": "r²SCAN", "before_relaxation": {"source": "a calculated one from the Alexandria database", "space_group": "I-4", "cell": {"a": 9.112, "c": 9.198}, "sites": [["La", "8g", 0.0567, 0.3028, 0.9353], ["La", "8g", 0.059, 0.1904, 0.3161], ["Rh", "2a", 0, 0, 0], ["Pt", "2c", 0, 0.5, 0.25], ["Pt", "8g", 0.1223, 0.2492, 0.6252]]}}, "values": {"formation_energy_eV_per_atom": -1.055, "energy_above_hull_meV_per_atom": 5, "cohesive_energy_eV_per_atom": 5.72, "band_gap_eV": 0.0, "states_at_fermi_level_per_eV_per_atom": 1.05, "unenhanced_sommerfeld_coefficient_mJ_per_K2_per_mol_of_atoms": 2.48, "density_g_per_cm3": 9.56, "volume_Å3_per_atom": 27.16, "magnetic_order": "none", "formation_energy_with_spin_orbit_eV_per_atom": -1.031, "band_gap_with_spin_orbit_eV": 0.0, "states_at_fermi_level_with_spin_orbit_per_eV_per_atom": 0.98, "dimensions_of_bonding": 3, "is_polar": false, "nearest_neighbours_Å": {"La–Rh": 2.85, "La–Pt": 2.91}, "neighbours": {"La1": "1 Rh at 2.85 Å, 5 Pt (1 at 2.92, 1 at 2.94 and 3 at 3.46 Å) and 5 La at 3.66 to 4.00 Å", "La2": "5 Pt (3 at 2.91 to 2.93 and 2 at 3.38 to 3.45 Å), 1 Rh at 3.44 Å and 5 La at 3.64 to 4.00 Å", "Rh": "8 La (4 at 2.85 and 4 at 3.44 Å)", "Pt1": "8 La (4 at 2.92 and 4 at 3.46 Å)", "Pt2": "8 La (4 at 2.91 to 2.94 and 4 at 3.38 to 3.46 Å)"}, "lowest_mixture_of_other_formulas": [{"formula": "La4Pt3", "space_group": "R-3c", "share_of_atoms": 0.833, "formation_energy_eV_per_atom": -1.126, "structure_is_from": "Alexandria"}, {"formula": "La4Rh3", "space_group": "I-43d", "share_of_atoms": 0.167, "formation_energy_eV_per_atom": -0.736, "structure_is_from": "the Materials Project"}], "energy_above_that_mixture_meV_per_atom": 5}, "notes_on_the_results": {"notes": ["The relaxed crystal is itself among the listed phases, one from Alexandria.", "No lower state came from starting with parallel or opposed spins."]}, "run_times": {"relaxation_and_ground_state": ["The learned potential PET-MAD, first guess at the structure, which DFT may not use (14 atoms): 17 s on 4 vCPUs (AMD EPYC).", "Our DFT code, r²SCAN single point, 2 runs (14 atoms): 20 s (96 k-points, light settings) and 31 s (3×3×3 k-mesh, spin-polarised) on 4 vCPUs (AMD EPYC).", "Our DFT code, r²SCAN single point, 17 runs: from 11 s (14 atoms, 96 k-points, spin-polarised, light settings) to 34 s (28 atoms, 48 k-points, spin-polarised, light settings) on 16 vCPUs (AMD EPYC), summing to 5.3 min.", "Our DFT code, r²SCAN relaxation (14 atoms, 96 k-points, 5 steps): 23 s on 16 vCPUs (AMD EPYC).", "Our DFT code, r²SCAN single point with band energies (14 atoms, 108 k-points, bands at 89 k-points): 35 s on 16 vCPUs (AMD EPYC).", "Our DFT code, r²SCAN single point with density of states (14 atoms, 4×4×4 k-mesh, 8×8×8 k-mesh for the density of states): 24 s on 16 vCPUs (AMD EPYC).", "Our DFT code, r²SCAN+SOC single point with density of states (14 atoms, 4×4×4 k-mesh, 8×8×8 k-mesh for the density of states): 99 s on 16 vCPUs (AMD EPYC).", "Together these used 2.3 vCPU-hours."]}}